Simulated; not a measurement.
{"formula": "Eu3Mg5Si5", "space_group": "Pnma", "property": "magnetic ground state among collinear orders", "method": {"name": "r²SCAN", "program": "dft", "known_error": "On compounds whose moments are Eu's in our tests, it told rightly whether a magnet has a net moment or is an antiferromagnet in 40 of 65, gave a net moment to 25 of the 51 antiferromagnets, and gave moments to all 6 that have no magnetic order. Its competing phases and elements may have used any of our builds. Put on one zero, their energies agreed within 0.13 meV per atom in nine of ten, but about one magnetic run in fifty ended in another state."}, "notes": ["The moments are spins alone, and a site's is that within a sphere whose radius is about 0.4 of its atom's shortest bond.", "A label such as Eu1 counts that element's sites, in the structure's order.", "The polarisation is averaged over about 0.1 eV.", "Eu's filled 4f levels lie too high, and can add states of one spin at the Fermi level, so the polarisation may be far too large.", "r²SCAN puts Eu's filled 4f levels too high, which narrows the gap of a compound of divalent Eu or closes it, and its volume can be 5% too small.", "r²SCAN can choose the wrong magnetic order in a metal."], "caution": "Some of these results are doubtful; see the notes after them.", "values": {"magnetic_order": "ferromagnetic", "kind_of_order_is_decided_in_this_method": true, "net_moment_μB_per_formula_unit": 21.11, "magnetisation_T": 0.86, "site_moments_μB": {"Eu1": 6.84, "Eu2": 6.87, "Eu3": 6.8, "Si1": -0.07, "Si2": -0.04, "Si3": -0.06, "Si4": -0.04, "Si5": -0.03}, "spin_polarisation_at_fermi_level_percent": 40, "list_of_orders": [{"order": "parallel spins", "energy_meV_per_magnetic_atom": 0}, {"order": "spins opposed in all of the Eu2–Eu3 pairs at 3.86 Å and none of the Eu1–Eu3 pairs at 3.98 Å", "energy_meV_per_magnetic_atom": 3.9}, {"order": "spins opposed in 1/4 of the Eu2–Eu3 pairs at 3.86 Å and half of the Eu1–Eu3 pairs at 3.98 Å", "energy_meV_per_magnetic_atom": 5.3}]}, "structure": {"cell": {"a": 14.242, "b": 4.446, "c": 18.106}, "sites": [["Eu", "4c", 0.0885, 0.25, 0.1539], ["Eu", "4c", 0.2913, 0.25, 0.987], ["Eu", "4c", 0.3635, 0.25, 0.1924], ["Mg", "4c", 0.0218, 0.25, 0.4396], ["Mg", "4c", 0.0534, 0.25, 0.9571], ["Mg", "4c", 0.266, 0.25, 0.7728], ["Mg", "4c", 0.3362, 0.25, 0.3722], ["Mg", "4c", 0.4635, 0.25, 0.8117], ["Si", "4c", 0.0798, 0.25, 0.8099], ["Si", "4c", 0.092, 0.25, 0.5759], ["Si", "4c", 0.1495, 0.25, 0.3274], ["Si", "4c", 0.2537, 0.25, 0.6169], ["Si", "4c", 0.3661, 0.25, 0.5197]], "relaxed_in": "r²SCAN", "starting_structure": "a calculated one from the Materials Project"}, "ground_state": {"method": "r²SCAN", "program": "dft", "energy_above_hull_meV_per_atom": 0}, "notes_on_the_results": {"notes": ["By their coarse meshes of k-points, the list's energies can be several meV off.", "This is the lowest state found from 63 collinear starts. The list's distances and energies, per Eu, are from rougher runs with fewer k-points, on the structure relaxed from parallel spins. With the full k-points, and relaxed only where that promised a gain, the best other state lies 4.4 meV per Eu higher. The list leaves out further states, from +6.7 up."]}}